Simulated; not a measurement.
{"formula": "CsXeF7", "space_group": "P2_13", "property": "Bader charges", "method": {"name": "r²SCAN, with Bader's analysis of the density", "program": "our DFT code", "known_error": "In our tests on over 100 crystals, our DFT code's and VASP's mean charges of an element differed by 0.01 e in the median, and by about 0.3 e at most, in perchlorates, where our DFT code's match a calculation with all the electrons."}, "notes": ["Sites are numbered by element in the order of the structure's list, and are given only where an element's atoms differ by 0.05 e or more.", "A Bader charge is not an oxidation state: in a salt it's usually smaller, and in an alloy it also counts how the atoms share the space.", "Our own script averages the atoms' charges, and gives any maximum of the density on a bond between two like atoms of a non-metal or metalloid to those atoms.", "The values leave out spin–orbit coupling.", "The remaining notes are on the crystal's structure and ground state.", "The gap of a halide in r²SCAN is typically 25 to 35% too narrow, by our tests.", "With spin–orbit coupling a gap in r²SCAN is usually too narrow, so it needn't be nearer the real one than the gap without."], "caution": "The crystal's structure or ground state is in some doubt; see the notes after the results.", "values": {"mean_charges_e": {"Cs": 0.96, "Xe": 3.24, "F": -0.6}, "charges_of_unlike_sites_e": {"F1": -0.65, "F2": -0.59, "F3": -0.59}, "mean_basin_volumes_Å3": {"Cs": 36.0, "Xe": 11.1, "F": 15.3}}, "structure": {"cell": {"a": 8.523}, "sites": [["Cs", "4a", 0.1008, 0.1008, 0.1008], ["Xe", "4a", 0.4024, 0.4024, 0.4024], ["F", "4a", 0.5432, 0.5432, 0.5432], ["F", "12b", 0.0868, 0.8208, 0.8464], ["F", "12b", 0.1082, 0.6986, 0.113]], "relaxed_in": "r²SCAN", "starting_structure": "a calculated one from the Materials Project"}, "ground_state": {"method": "r²SCAN", "program": "our DFT code", "energy_above_hull_meV_per_atom": 0, "magnetic_order": "none"}, "notes_on_the_results": {"notes": ["The remaining notes are on the crystal's structure and ground state.", "The ground state's band edges weren't searched for again with spin–orbit coupling, so its gap with that may be too wide."]}, "run_times": {"this_property": ["Our DFT code, r²SCAN single point with Bader charges (36 atoms, 54 k-points): 56 s on 4 vCPUs (AMD EPYC)."]}}